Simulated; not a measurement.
{"formula": "Sr2Zn2O2SeS", "space_group": "P3m1", "property": "point defect", "of": {"defect": "O vacancy", "site": ["O", "1c", "2/3", "1/3", 0.9369]}, "method": {"name": "r²SCAN supercell at one k-point, searched from several starting structures in PBEsol, corrected for its size, and set against HSE06's band edges", "program": "VASP 6.6.1, with our DFT code for the band edges and the permittivity, and pydefect 0.10.1 for the correction", "known_error": "Seven anion vacancies' levels were 0.6 eV from measured ones on average; formation energies were 0.5 eV off for Schottky and Frenkel pairs, nearly all in halides, and a like calculation of neutral oxygen vacancies was 0.8 eV off."}, "notes": ["The remaining notes are on the crystal's structure and ground state.", "The gap in r²SCAN is typically 20 to 30% too narrow, by our tests."], "caution": "Some of these results are doubtful; see the notes after them.", "values": {"host_band_gap_eV": 3.1, "stable_charges": [2, 1, 0], "further_charges_may_be_stable": true, "transition_levels": [{"charges": "+2/+1", "above_valence_band_eV": 1.15, "below_conduction_band_eV": 1.95}, {"charges": "+1/0", "above_valence_band_eV": 1.56, "below_conduction_band_eV": 1.54}], "formation_energy_with_fermi_level_at_valence_band_top_eV": {"+2": -1.09, "+1": 0.05, "0": 1.61}, "formation_energy_with_fermi_level_in_mid_gap_eV": 1.6, "growth_for_these_energies": {"favours_the_defect": "most", "chemical_potentials_from_elements_at_0_K_eV": {"O": -3.27}, "in_equilibrium_with": ["solid ZnO from the Materials Project", "solid SrZnOS from OQMD", "solid ZnS from the Materials Project", "solid Sr₄Zn₅₁ from the Materials Project"]}, "opposite_growth": {"chemical_potentials_from_elements_at_0_K_eV": {"O": -2.4}, "in_equilibrium_with": ["solid ZnO from the Materials Project", "solid SrZnOS from OQMD", "solid SrSO₄ from the Materials Project"], "adds_to_formation_energy_eV": 0.87}, "unpaired_electrons": {"+2": 0, "+1": 1, "0": 0}, "capture_of_a_carrier": {"charge_before": 0, "captures": "hole", "zero_phonon_line_eV": 1.56, "relaxation_energy_eV": 0.73, "mean_phonon_energy_meV": 23, "huang_rhys_factor": 32.5, "classical_barrier_to_nonradiative_capture_eV": 0.23, "emission_peak_if_radiative_eV": 0.83, "emission_width_at_300_K_eV": 0.47}}, "structure": {"cell": {"a": 3.968, "c": 11.684}, "sites": [["Sr", "1a", 0, 0, 0], ["Sr", "1b", "1/3", "2/3", 0.4887], ["Zn", "1c", "2/3", "1/3", 0.2643], ["Zn", "1c", "2/3", "1/3", 0.7754], ["O", "1c", "2/3", "1/3", 0.4257], ["O", "1c", "2/3", "1/3", 0.9369], ["Se", "1a", 0, 0, 0.6931], ["S", "1b", "1/3", "2/3", 0.1945]], "relaxed_in": "r²SCAN", "starting_structure": "a calculated one from the Open Quantum Materials Database"}, "ground_state": {"method": "r²SCAN", "program": "our DFT code", "energy_above_hull_meV_per_atom": 3, "magnetic_order": "none"}, "notes_on_the_results": {"notes": ["Charges from +2 to 0 were calculated, in a supercell of 56 atoms whose images lie 10.5 Å apart. There, at one mean-value k-point, away from Γ, VASP relaxed six defect structures with PBEsol, and then, with r²SCAN, the best at each charge that the defect held. A relaxation stops, often at its first step in the second functional, once it is predicted to gain under 4 meV more in the first or 8 meV in the second, and that gain is counted. One that runs out of steps may have up to 50 meV left. The size correction (after Kumagai and Oba) uses a static permittivity of 9.2 to 10.9 by axis. Of two sites it is on the one that is lowest at a charge of +2, by 0.07 eV in PBEsol. Its other charges were started only there, and on another site its levels may differ.", "Aligned by the mean electrostatic potential, HSE06's valence-band top lies 0.39 eV below r²SCAN's, and its conduction-band bottom 0.18 eV above r²SCAN's, whose gap is 2.53 eV with the supercell's settings. Unless it is said below, a deep level stays put while those edges move, so its depth changes by that edge's shift.", "At a charge of +2, its nearest Zn (at first 1.89 Å away) moves about 0.65 Å outwards. At a charge of +1, with one unpaired electron and 38% of the atoms' spin on one Zn, its nearest Zn (at first 1.89 Å away) moves about 0.05 Å inwards. At a charge of 0, its nearest Zn (at first 1.89 Å away) moves about 0.45 Å inwards.", "These energies put the crystal 3 meV per atom above its competing phases of other formulas, which is within the functional's error, so it is taken as level with them, which narrows the chemical potentials' range or fixes them.", "At a charge of 0 the defect can capture a hole from the valence-band top, which frees 1.56 eV. The atoms then move, by 3.9 amu^½ Å in mass-weighted distance, and give 0.73 eV to phonons, so the emission peaks at 0.83 eV. Of that relaxation, 0.18 eV is the correction for the cell's size, mostly for the ions' polarisation beyond it. The motion and its forces are only those within the cell. By the forces that set off that motion, the phonons' mean energy is 23 meV, and so the Huang–Rhys factor is 32. That makes the band 0.30 eV wide at half its height in the cold, and 0.47 eV at 300 K. The two states' parabolas cross 0.23 eV up, which is the classical barrier to capture without light. Any error in HSE06's gap passes into these energies. Stiff modes rule the phonons' mean energy, so the Huang–Rhys factor is a lower bound. In our tests in GaN, this method's emission peaks were 0.15 to 0.9 eV too low.", "No run was made at a negative charge, since the search stops where PBEsol shows no level of the defect's own for more electrons, so such a state isn't ruled out.", "O₂ is taken as no richer than at 1000 K and 1 bar, and all else is at 0 K. With the Fermi level less than 0.55 eV above the valence-band top its energy is below zero, so it would form until it had pushed the Fermi level back.", "HSE06 often makes so wide a gap too narrow, by a few tenths of an eV or, in the widest, by over 2 eV, so levels may lie further from one edge or both than is given, and one just inside the true gap may be missed. The edges' error also passes into the formation energies of charged states, and of those with a shallow or localised carrier."]}, "run_times": {"this_property": ["Our DFT code, r²SCAN single point (8 atoms, 72 k-points): 7 s on 4 vCPUs (AMD EPYC).", "Our DFT code, HSE06 single point (8 atoms, 72 k-points): 36 s on 16 vCPUs (AMD EPYC).", "Our DFT code, r²SCAN single point with band energies (8 atoms, 144 k-points, bands at 4 k-points): 7 s on 4 vCPUs (AMD EPYC).", "Our DFT code, r²SCAN DFPT Γ-point phonons, permittivity and Born charges with their ground state (8 atoms, 144 k-points, further k-points of its own for the field's response): 40 s on 16 vCPUs (AMD EPYC).", "pydefect, finite-size charge corrections, 9 runs: 2 to 3 s each on 4 vCPUs (AMD EPYC), summing to 20 s.", "Its runs, timed or not, include those on the perfect crystal, and any on an element, but not those behind its hull of competing phases."]}}